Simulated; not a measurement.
{"step": "SiClF2* → SiF2* + Cl*", "face": "CsCl-type RuSi(110)", "about": "Part of a network of reactions for the thermal atomic layer deposition of RuSi on itself. The slab was cut from the crystal at rev-vdW-DF2's lattice (a = 2.931 Å), and is 6.3 Å thick, with its lowest 50% of atoms held and Ru and Si outermost. In rev-vdW-DF2 it had the lowest surface energy of 8 endings of 5 low-index faces that aren't polar, each in its smallest cell, at chemical potentials midway between those of the film's equilibria with its two neighbouring solids. In rev-vdW-DF2's tests of this slab with Cl, CO and an adatom, a finer k-mesh than the energies' moved an energy of adsorption by up to 0.03 eV (1.5%), a wider cell (where the site was the same) by 0.02 eV (1.1%), and more held layers by 0.04 eV (2.2%), where the percentages are of those energies' mean size. The film is taken to be this form of the crystal, though it may grow in another, or be amorphous.", "method": "Plane-wave PAW DFT in our DFT code. rev-vdW-DF2 made the structures and vibrations, from starts that learned potentials proposed, and r²SCAN+rVV10, optB88-vdW and RPBE are single points on those structures. optB88-vdW is close kin to rev-vdW-DF2, so their agreement shows little, and RPBE has no dispersion, so it binds large fragments too weakly. A star marks what is adsorbed. Each fragment is alone in its cell on a clean face, where a film that grows is crowded and rough. Energies are electronic, with no zero-point energy unless they say so. The slab is Ru32Si32, with its lowest 32 atoms held, in a cell of 0.97 nm² by 22.5 Å, with a dipole correction. Its k-mesh is 2×2 shifted for structures and 3×3 for energies, which are extrapolated from a Gaussian smearing of 0.2 eV. Each energy had a search for lower electronic states. rev-vdW-DF2's also tested for a magnet, and the other methods have spin only where it found one. Wavenumbers are with the slab held still, so by the reduced mass the stretch of a bond to one of its atoms is too low, by up to about half where that atom is much the lighter. Reactants and products are each at their lowest found, and apart, from runs that aren't among those timed here. Atoms count as bonded within 1.22 times the sum of their covalent radii plus 0.1 Å, and hollows of different stacking aren't told apart.", "search": "The learned potential PET-MAD began 18 scans and 40 guesses with the bonds half made, and refined the lowest, which it also tried at 24 other places. Another learned potential climbed from 32 copies of the lowest tops. DFT tried 4 of the lowest paths, and a lower one may exist. Moves between sites and conformers are taken to be faster than the step. One calculator jumped between all these structures, which is the likely cause of any warning on its trajectory's energy.", "known_errors": ["Against 15 barriers of small molecules on Ru, Rh, Ir and NiAl, derived from measurements (three are those of functionals that match molecular beams, one of them RPBE), the mean absolute error was 0.41 eV (46% of the mean size) in rev-vdW-DF2, 0.50 (55%) in r²SCAN+rVV10, 0.35 (39%) in optB88-vdW and 0.16 (18%) in RPBE. On average rev-vdW-DF2 put the 7 from the gas 0.56 eV (77%) too low, the 5 splittings on the surface 0.29 eV (31%) too low and the 3 recombinations 0.28 eV (22%) too high. In rev-vdW-DF2, 29 differences between them of over 0.2 eV (0.87 on average) were 58% off, and 86% had the right sign. So rev-vdW-DF2 missed our pass mark (0.2 eV and 25%, with differences under 50% off and 85% right in sign). RPBE met it. Trends between faces are barely tested. No measured case had a halogen, a precursor or a large ligand, or was on Mo or a silicide.", "A random 162 steps were searched again on PET-MAD alone, about three times as hard and from another seed. In rev-vdW-DF2 its top was over 0.1 eV lower (about 14% of a typical barrier) in 24, and that much higher in 11. Only 10 of the lower ones were converged saddles that lead to the products, and those were at most 0.5 eV lower.", "As a test of the program alone, VASP made r²SCAN+rVV10 single points on the same structures for 1099 steps of smaller fragments without spin. Its barriers differed from our DFT code's by a mean 0.004 eV (0.6% of their mean size), and by at most 0.03."], "outcome": "The top is a saddle that was converged on DFT's forces, with a negative curvature along its mode. DFT relaxations from its two sides gave the structures before and after it. Those could stop at 0.05 eV/Å, so either may be a shelf and no true minimum.", "top_above_the_reactants_eV": {"rev-vdW-DF2": 0.75, "r²SCAN+rVV10": 0.83, "optB88-vdW": 0.79, "RPBE": 0.83, "range": "0.08 eV, 10% of their mean size (0.08 eV without RPBE)"}, "reaction_energy_eV": {"rev-vdW-DF2": 0.48, "r²SCAN+rVV10": 0.58, "optB88-vdW": 0.54, "RPBE": 0.54, "range": "0.10 eV, 19% of their mean size (0.10 eV without RPBE)", "signs": "agree"}, "rates": {"about": "By transition-state theory, at kT/h over the highest in free energy of the top and the two sides, with no tunnelling, diffusion or count of equivalent paths. Where two fragments meet, a constant is per site, and is to be multiplied by both coverages. The adsorbate's atoms vibrate harmonically on a rigid slab, with imaginary modes and those under 50 cm⁻¹ raised to that, which understates the entropy of what is loosely bound.", "°C": [200, 300, 400], "forward": {"rev-vdW-DF2_zero_point_change_to_the_top_eV": -0.02, "rev-vdW-DF2_prefactor_over_the_top_at_300_°C_per_s": "4.4e+12", "log10_rate_constant_per_s": {"rev-vdW-DF2": [4.9, 6.2, 7.2], "r²SCAN+rVV10": [4.0, 5.5, 6.6], "optB88-vdW": [4.4, 5.8, 6.9], "RPBE": [4.0, 5.5, 6.6], "range": [0.9, 0.7, 0.6], "range_without_RPBE": [0.9, 0.7, 0.6]}}, "backward": {"rev-vdW-DF2_zero_point_change_to_the_top_eV": 0.0, "rev-vdW-DF2_prefactor_over_the_top_at_300_°C_per_s": "1.4e+12", "log10_rate_constant_per_s": {"rev-vdW-DF2": [9.2, 9.7, 10.1], "r²SCAN+rVV10": [9.5, 10.0, 10.3], "optB88-vdW": [9.4, 9.9, 10.2], "RPBE": [9.0, 9.6, 10.0], "range": [0.5, 0.4, 0.3], "range_without_RPBE": [0.3, 0.3, 0.2]}}}, "in_rev-vdW-DF2": {"apart": {"SiClF2*": "Si to 1 Ru; Cl to 1 Ru", "Cl*": "Cl to 2 Ru", "SiF2*": "Si to 2 Ru and 2 Si"}, "along_the_path": {"before": {"eV_against_the_top_on_the_structures_mesh": -0.75, "parting_Si2–Cl4_Å": 2.21, "bonded": "Si to 1 Ru; Cl to 1 Ru"}, "top": {"eV_against_the_top_on_the_structures_mesh": 0.0, "parting_Si2–Cl4_Å": 2.77, "bonded": "Si to 2 Ru; Cl to 1 Ru"}, "after": {"eV_against_the_top_on_the_structures_mesh": -0.11, "parting_Si2–Cl4_Å": 3.32, "bonded": "Si to 2 Ru and 2 Si; Cl to 2 Ru"}}, "at_the_top": {"bonds_to_the_slab_Å": {"Si2–Ru(s)": [2.34, 2.59], "Cl4–Ru(s)": [2.48]}, "own_bonds_Å": {"F1–Si2": 1.6, "Si2–F3": 1.6}, "bader_charge_e": -0.2, "bader_charges_e": {"F1": -0.85, "Si2": 1.99, "F3": -0.85, "Cl4": -0.48}, "work_function_eV": {"clean": 5.14, "with_it": 5.75}, "d_band_centre_of_the_bonded_atoms_when_clean_eV": -1.33, "largest_move_of_a_slab_atom_Å": 0.18, "wavenumbers_cm-1": "89i 48 61 114 144 175 188 218 252 361 820 865", "structure_Å": "F1 0.00 0.00 2.94; Si2 -1.02 0.73 1.95; F3 -2.05 1.46 2.94; Cl4 0.58 2.97 2.30; Ru(s) -1.70 -0.24 -0.07; Ru(s) -0.02 2.17 0.03"}}, "run_times": ["a search for a fragment's poses with the learned potential PET-MAD (68 atoms): 351 s on 16 vCPUs (Intel Xeon).", "a search for a step's saddles with the learned potential PET-MAD (68 atoms): 583 s on 16 vCPUs (AMD EPYC).", "rev-vdW-DF2 search for a saddle and its ends in our DFT code, with the learned potential PET-MAD choosing the steps, 2 runs (68 atoms): 217 to 442 s each on 16 vCPUs (AMD EPYC, Intel Xeon).", "rev-vdW-DF2 relaxation of a slab in our DFT code (64 atoms): 22 s on 16 vCPUs (AMD EPYC).", "rev-vdW-DF2 single point on a slab in our DFT code, with a search for lower electronic states, 3 runs (64 to 68 atoms): 13 to 220 s each on 16 vCPUs (AMD EPYC).", "r²SCAN+rVV10 single point on a slab in our DFT code, with a search for lower electronic states, 2 runs (64 to 68 atoms): 57 to 324 s each on 16 vCPUs (AMD EPYC, Intel Xeon).", "optB88-vdW single point on a slab in our DFT code, with a search for lower electronic states, 2 runs (64 to 68 atoms): 25 to 38 s each on 16 vCPUs (AMD EPYC).", "RPBE single point on a slab in our DFT code, with a search for lower electronic states, 2 runs (64 to 68 atoms): 15 to 19 s each on 16 vCPUs (AMD EPYC).", "searches for saddles and their ends with a learned potential, and not DFT (68 atoms): 14 s on one shared H100.", "rev-vdW-DF2 force constants of an adsorbate by finite differences in our DFT code (68 atoms): 438 s on 16 vCPUs (Intel Xeon)."]}